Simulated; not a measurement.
{"series": "Ions by the loss of O from PtOBrₙ, in the gas", "what_changes": "the number of Br ligands, n", "about": "These values are gathered from the members' own records, and the series may have further members that aren't given here. A pair of members is compared in the methods that have both. The methods disagree on it if two put it in opposite orders, each by more than any stated margin, and it's otherwise too close to tell if one is within that margin. Signs are counted likewise. A percentage is null where the mean size is within the margin. Agreement between methods doesn't show that they're right.", "quantities": [{"quantity": "the threshold at 0 K of dissociative attachment, with the electron on what is lost, in eV", "methods_and_checks": ["A threshold is the least energy that an electron has to bring for the parts at rest, with no barrier or resonance calculated, and a negative one means that the step gives out energy. Single points in PySCF, in a triple-zeta basis with diffuse functions (quadruple zeta for CCSD(T)), on ωB97X-D3(BJ) structures, with a shared spin–orbit shift and, unless the value is vertical, zero-point energy. A member may never have been made. Each ion has the lowest form that any start reached. Other isomers weren't searched for, and may lie lower. Thresholds of attachment aren't checked against measurements."], "members": [{"member": "e⁻ + PtO → Pt + O⁻", "note": "ωB97M-V is 0.44 eV from CCSD(T) for this value, so the main value is unsure. The spin–orbit shift, which is only rough for a transition metal's ions, is 0.13 eV for this value. Its own record has more doubts.", "ωB97M-V": 2.2, "PBE0-D3(BJ)": 2.55, "r²SCAN-D4": 3.13, "B2GP-PLYP-D3(BJ)": 2.7, "CCSD(T)": 2.64}, {"member": "e⁻ + PtOBr → PtBr + O⁻", "note": "The methods disagree on the spin of PtOBr: the quartet is lower in ωB97M-V, by up to 0.02 eV. The relaxed PtOBr is taken as the doublet in every method. ωB97M-V is 0.54 eV from CCSD(T) for this value, so the main value is unsure. Its own record has more doubts.", "ωB97M-V": 2.05, "PBE0-D3(BJ)": 2.51, "r²SCAN-D4": 3.19, "B2GP-PLYP-D3(BJ)": 2.45, "CCSD(T)": 2.59}, {"member": "e⁻ + PtOBr2 → PtBr2 + O⁻", "note": "The methods disagree on the spin of PtOBr2: the singlet is lower in B2GP-PLYP-D3(BJ), by up to 0.18 eV. The relaxed PtOBr2 is taken as the triplet in every method.", "ωB97M-V": 0.92, "PBE0-D3(BJ)": 1.19, "r²SCAN-D4": 1.5, "B2GP-PLYP-D3(BJ)": 1.27, "CCSD(T)": 1.13}], "agreement": {"margin": 0.05, "all methods": {"on_each_member's_sign": {"agree": 3, "disagree": 0}, "on_each_pair's_order": {"agree": 2, "disagree": 1}}, "PBE0-D3(BJ) against ωB97M-V": {"on_each_member's_sign": {"agree": 3, "disagree": 0}, "on_each_pair's_order": {"agree": 2, "disagree": 0, "too_close_to_tell": 1}, "mean_difference": 0.36, "mean_absolute_difference_as_percent_of_the_mean_size": 20.9, "mean_absolute_difference_in_changes_between_members_as_percent_of_their_mean_size": 14.8}, "r²SCAN-D4 against ωB97M-V": {"on_each_member's_sign": {"agree": 3, "disagree": 0}, "on_each_pair's_order": {"agree": 2, "disagree": 1}, "mean_difference": 0.883, "mean_absolute_difference_as_percent_of_the_mean_size": 51.3, "mean_absolute_difference_in_changes_between_members_as_percent_of_their_mean_size": 43.8}, "B2GP-PLYP-D3(BJ) against ωB97M-V": {"on_each_member's_sign": {"agree": 3, "disagree": 0}, "on_each_pair's_order": {"agree": 3, "disagree": 0}, "mean_difference": 0.417, "mean_absolute_difference_as_percent_of_the_mean_size": 24.2, "mean_absolute_difference_in_changes_between_members_as_percent_of_their_mean_size": 11.7}, "CCSD(T) against ωB97M-V": {"on_each_member's_sign": {"agree": 3, "disagree": 0}, "on_each_pair's_order": {"agree": 2, "disagree": 0, "too_close_to_tell": 1}, "mean_difference": 0.397, "mean_absolute_difference_as_percent_of_the_mean_size": 23.0, "mean_absolute_difference_in_changes_between_members_as_percent_of_their_mean_size": 25.8}}}, {"quantity": "the threshold at 0 K of dissociative ionisation, in eV", "methods_and_checks": ["A threshold is the least energy that an electron has to bring for the parts at rest, with no barrier or resonance calculated, and a negative one means that the step gives out energy. Single points in PySCF, in a triple-zeta basis with diffuse functions (quadruple zeta for CCSD(T)), on ωB97X-D3(BJ) structures, with a shared spin–orbit shift and, unless the value is vertical, zero-point energy. A member may never have been made. Each ion has the lowest form that any start reached. Other isomers weren't searched for, and may lie lower. The check that follows covers only the members that are marked as within it. On 16 measured thresholds of dissociative ionisation (of halomethanes, three hydrides and three carbonyls), ωB97M-V is off by a mean of 0.25 eV (2.1%), which passes the limit of 3% that was set beforehand, as do its trends."], "members": [{"member": "e⁻ + PtO → Pt⁺ + O + 2 e⁻", "note": "ωB97M-V is 0.56 eV from CCSD(T) for this value, so the main value is unsure. CCSD(T) is unsure, since its triples move it by 0.75 eV for this value. Its own record has more doubts.", "ωB97M-V": 12.33, "PBE0-D3(BJ)": 12.9, "r²SCAN-D4": 13.81, "B2GP-PLYP-D3(BJ)": 13.0, "CCSD(T)": 12.9}, {"member": "e⁻ + PtOBr → PtBr⁺ + O + 2 e⁻", "note": "The methods disagree on the spin of PtOBr: the quartet is lower in ωB97M-V, by up to 0.02 eV. The relaxed PtOBr is taken as the doublet in every method. ωB97M-V is 0.44 eV from CCSD(T) for this value, so the main value is unsure. Its own record has more doubts.", "ωB97M-V": 12.86, "PBE0-D3(BJ)": 13.12, "r²SCAN-D4": 13.79, "B2GP-PLYP-D3(BJ)": 13.14, "CCSD(T)": 13.3}, {"member": "e⁻ + PtOBr2 → PtBr2⁺ + O + 2 e⁻", "note": "The methods disagree on the spin of PtOBr2: the singlet is lower in B2GP-PLYP-D3(BJ), by up to 0.18 eV. The relaxed PtOBr2 is taken as the triplet in every method. The methods disagree on the spin of PtBr2⁺: the quartet is lower in PBE0-D3(BJ) and r²SCAN-D4, by up to 0.10 eV. The relaxed PtBr2⁺ is taken as the doublet in every method.", "ωB97M-V": 12.49, "PBE0-D3(BJ)": 12.58, "r²SCAN-D4": 13.01, "B2GP-PLYP-D3(BJ)": 12.52, "CCSD(T)": 12.57}], "agreement": {"margin": 0.05, "all methods": {"on_each_member's_sign": {"agree": 3, "disagree": 0}, "on_each_pair's_order": {"agree": 1, "disagree": 1, "too_close_to_tell": 1}}, "PBE0-D3(BJ) against ωB97M-V": {"on_each_member's_sign": {"agree": 3, "disagree": 0}, "on_each_pair's_order": {"agree": 2, "disagree": 1}, "mean_difference": 0.307, "mean_absolute_difference_as_percent_of_the_mean_size": 2.4, "mean_absolute_difference_in_changes_between_members_as_percent_of_their_mean_size": 90.6}, "r²SCAN-D4 against ωB97M-V": {"on_each_member's_sign": {"agree": 3, "disagree": 0}, "on_each_pair's_order": {"agree": 1, "disagree": 1, "too_close_to_tell": 1}, "mean_difference": 0.977, "mean_absolute_difference_as_percent_of_the_mean_size": 7.8, "mean_absolute_difference_in_changes_between_members_as_percent_of_their_mean_size": 181.1}, "B2GP-PLYP-D3(BJ) against ωB97M-V": {"on_each_member's_sign": {"agree": 3, "disagree": 0}, "on_each_pair's_order": {"agree": 2, "disagree": 1}, "mean_difference": 0.327, "mean_absolute_difference_as_percent_of_the_mean_size": 2.6, "mean_absolute_difference_in_changes_between_members_as_percent_of_their_mean_size": 120.8}, "CCSD(T) against ωB97M-V": {"on_each_member's_sign": {"agree": 3, "disagree": 0}, "on_each_pair's_order": {"agree": 2, "disagree": 1}, "mean_difference": 0.363, "mean_absolute_difference_as_percent_of_the_mean_size": 2.9, "mean_absolute_difference_in_changes_between_members_as_percent_of_their_mean_size": 92.5}}}, {"quantity": "the threshold at 0 K of dissociative attachment, with the electron on what remains, in eV", "methods_and_checks": ["A threshold is the least energy that an electron has to bring for the parts at rest, with no barrier or resonance calculated, and a negative one means that the step gives out energy. Single points in PySCF, in a triple-zeta basis with diffuse functions (quadruple zeta for CCSD(T)), on ωB97X-D3(BJ) structures, with a shared spin–orbit shift and, unless the value is vertical, zero-point energy. A member may never have been made. Each ion has the lowest form that any start reached. Other isomers weren't searched for, and may lie lower. Thresholds of attachment aren't checked against measurements."], "members": [{"member": "e⁻ + PtO → Pt⁻ + O", "note": "The spin–orbit shift, which is only rough for a transition metal's ions, is 0.17 eV for this value.", "ωB97M-V": 1.93, "PBE0-D3(BJ)": 2.02, "r²SCAN-D4": 2.54, "B2GP-PLYP-D3(BJ)": 2.1, "CCSD(T)": 1.91}, {"member": "e⁻ + PtOBr → PtBr⁻ + O", "note": "The methods disagree on the spin of PtOBr: the quartet is lower in ωB97M-V, by up to 0.02 eV. The relaxed PtOBr is taken as the doublet in every method. The spin–orbit shift, which is only rough for a transition metal's ions, is 0.31 eV for this value. Its own record has more doubts.", "ωB97M-V": 1.49, "PBE0-D3(BJ)": 1.72, "r²SCAN-D4": 2.32, "B2GP-PLYP-D3(BJ)": 1.45, "CCSD(T)": 1.57}, {"member": "e⁻ + PtOBr2 → PtBr2⁻ + O", "note": "The methods disagree on the spin of PtOBr2: the singlet is lower in B2GP-PLYP-D3(BJ), by up to 0.18 eV. The relaxed PtOBr2 is taken as the triplet in every method.", "ωB97M-V": -1.29, "PBE0-D3(BJ)": -0.86, "r²SCAN-D4": -0.25, "B2GP-PLYP-D3(BJ)": -0.93, "CCSD(T)": -1.1}], "agreement": {"margin": 0.05, "all methods": {"on_each_member's_sign": {"agree": 3, "disagree": 0}, "on_each_pair's_order": {"agree": 3, "disagree": 0}}, "PBE0-D3(BJ) against ωB97M-V": {"on_each_member's_sign": {"agree": 3, "disagree": 0}, "on_each_pair's_order": {"agree": 3, "disagree": 0}, "mean_difference": 0.25, "mean_absolute_difference_as_percent_of_the_mean_size": 15.9, "mean_absolute_difference_in_changes_between_members_as_percent_of_their_mean_size": 10.6}, "r²SCAN-D4 against ωB97M-V": {"on_each_member's_sign": {"agree": 3, "disagree": 0}, "on_each_pair's_order": {"agree": 3, "disagree": 0}, "mean_difference": 0.827, "mean_absolute_difference_as_percent_of_the_mean_size": 52.7, "mean_absolute_difference_in_changes_between_members_as_percent_of_their_mean_size": 13.4}, "B2GP-PLYP-D3(BJ) against ωB97M-V": {"on_each_member's_sign": {"agree": 3, "disagree": 0}, "on_each_pair's_order": {"agree": 3, "disagree": 0}, "mean_difference": 0.163, "mean_absolute_difference_as_percent_of_the_mean_size": 12.1, "mean_absolute_difference_in_changes_between_members_as_percent_of_their_mean_size": 12.4}, "CCSD(T) against ωB97M-V": {"on_each_member's_sign": {"agree": 3, "disagree": 0}, "on_each_pair's_order": {"agree": 3, "disagree": 0}, "mean_difference": 0.0833, "mean_absolute_difference_as_percent_of_the_mean_size": 6.2, "mean_absolute_difference_in_changes_between_members_as_percent_of_their_mean_size": 6.5}}}]}